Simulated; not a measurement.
{"formula": "K2CaNiF6", "space_group": "Fm-3m", "property": "effective masses", "method": {"name": "r²SCAN+U without spin–orbit coupling or phonons, as the bare bands' conductivity masses, averaged over each edge's carriers at 300 K", "program": "The DFT code and BoltzTraP2 26.3.1"}, "notes": ["The distance to the next band is the least at one k-point, among the states within 0.1 eV of the edge.", "The masses are averaged over magnetic domains.", "The moments are held in their order, which a real crystal may have lost at 300 K. Another order, even of nearly the same energy, can halve or double a heavy mass.", "Values are capped at 50 mₑ. A heavier mass is only rough, and the interpolation's noise can make it far too light.", "These masses can depend strongly on the U, and with the same U two codes differed by a quarter in one of our tests. Real carriers in such a crystal may hop as small polarons, which are left out.", "The remaining notes are on the crystal's structure and ground state.", "In our tests on five chlorides and bromides, the gap in r²SCAN with a U was up to 1.5 eV too narrow. We have tested no fluoride, whose gap may be several eV too narrow.", "r²SCAN+U can choose the wrong magnetic order, or give one to a crystal that really has none."], "caution": "Some of these results are doubtful; see the notes after them.", "values": {"electron_mass_mₑ": "over 50", "electron_density_of_states_mass_mₑ": 46, "effective_density_of_conduction_states_at_300_K_per_cm3": 7.9e+21, "distance_to_the_next_conduction_band_of_its_spin_eV": 0.0, "hole_mass_mₑ": 30, "hole_density_of_states_mass_mₑ": 36, "effective_density_of_valence_states_at_300_K_per_cm3": 5.5e+21, "distance_to_the_next_valence_band_of_its_spin_eV": 0.0}, "structure": {"cell": {"a": 8.407}, "sites": [["K", "8c", 0.25, 0.25, 0.25], ["Ca", "4a", 0, 0, 0], ["Ni", "4b", 0.5, 0.5, 0.5], ["F", "24e", 0.262, 0, 0]], "relaxed_in": "r²SCAN+U (U = 2.4 eV on Ni)", "starting_structure": "a calculated one from the Alexandria database"}, "ground_state": {"method": "r²SCAN+U", "program": "dft", "energy_above_hull_meV_per_atom": 21, "magnetic_order": "antiferromagnetic", "kind_of_order_is_decided_in_this_method": false}, "notes_on_the_results": {"notes": ["Electrons: 410 mₑ in all directions. Their density-of-states mass, with all bands and valleys, is 46.4 mₑ. At the edge's own wavevector, the next band of its spin lies 0.02 eV higher. Among the states within 0.1 eV of the edge, that vertical distance falls to zero.", "The magnetic cell is twice as large as the crystal's primitive cell. That folds the bands, so the next band can be the same one, brought from another wavevector.", "The remaining notes are on the crystal's structure and ground state.", "The magnetic order is undecided, since the lowest states are too close to rank with confidence.", "The gap depends on the order: in r²SCAN+U and on the same k-points, another state, with a net moment of 2.0 μB per formula unit, has a gap that is 0.11 eV narrower."], "on_the_method": {"known_error": "We have no test on magnets or on bands as narrow as its electrons' and holes', whose masses depend strongly on the functional and the U, and whose real carriers often hop as small polarons."}}, "run_times": {"this_property": ["r²SCAN+U single point with band energies, 5 runs (20 atoms, 256 k-points, spin-polarised): from 17 s (bands at 1 k-point) to 87 s (bands at 320 k-points) on 16 vCPUs (Intel Xeon), summing to 4.5 min.", "BoltzTraP2, band interpolation and Boltzmann transport (20 atoms, 16 bands, 98 irreducible k-points): 5 s on 4 vCPUs (AMD EPYC).", "Together these used 73 vCPU-minutes."]}}